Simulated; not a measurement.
{"formula": "KCd3Cl7·4H2O", "space_group": "P2_1/m", "property": "relaxed structure and formation energy", "method": {"name": "r²SCAN+rVV10", "program": "dft", "known_error": "On layered crystals in our tests, it missed measured formation enthalpies by 0.08 eV per atom and volumes by 1.9% on average. Its competing phases and elements may have used any of our builds. Put on one zero, their energies agreed within 0.13 meV per atom in nine of ten, but about one magnetic run in fifty ended in another state."}, "notes": ["The hull is built from a list of measured and predicted phases of these elements, in the same method. Most of those were relaxed by a learned potential and then loosely by DFT, which in a few left the potential's cell as it was.", "The formation energy leaves out zero-point energy, which matters with so much hydrogen.", "A label such as Cd1 counts that element's sites, in the structure's order.", "Our list of phases has no other structure of this formula, so none was compared.", "The gap in r²SCAN+rVV10 is typically 20 to 30% too narrow, by our tests."], "values": {"formation_energy_eV_per_atom": -1.331, "energy_above_hull_meV_per_atom": 0, "cohesive_energy_eV_per_atom": 3.25, "band_gap_eV": 4.16, "gap_is_direct": false, "least_direct_gap_eV": 4.22, "density_g_per_cm3": 3.17, "volume_Å3_per_atom": 15.85, "magnetic_order": "none", "dimensions_of_bonding": 2, "is_polar": false, "nearest_neighbours_Å": {"O–H": 0.97, "Cd–O": 2.31, "H–Cl": 2.33, "Cd–Cl": 2.56, "K–O": 2.7}, "neighbours": {"K": "3 O (1 at 2.70 and 2 at 2.85 Å) and 5 Cl (1 at 3.09, 2 at 3.15 and 2 at 3.51 Å) [1 more Cl at 3.99 Å]", "Cd1": "6 Cl (2 at 2.56, 2 at 2.64 and 2 at 2.68 Å) [CdCl₆ octahedron, angles 86 to 94°]", "Cd2": "1 O at 2.31 Å and 5 Cl at 2.57 to 2.67 Å [CdOCl₅ octahedron, angles 86 to 97°]", "O1": "2 H at 0.97 and 0.99 Å (105° apart)", "O2": "2 H at 0.97 Å (103° apart) and 1 K at 2.70 Å", "O3": "2 H at 0.97 and 0.99 Å (107° apart), 1 Cd at 2.31 Å and 1 K at 2.85 Å", "H1": "1 O at 0.97 Å, facing 2 Cl at 2.64 Å (O–H···Cl 130°)", "H2 and H5": "1 O at 0.99 Å, facing 1 O at 1.70 to 1.72 Å (O–H···O 162 to 178°)", "H3 and H4": "1 O at 0.97 Å, facing 1 Cl at 2.33 to 2.41 Å (O–H···Cl 147 to 174°)", "Cl1": "2 Cd at 2.60 Å (143° apart) and 1 K at 3.09 Å", "Cl2 and Cl3": "1 H at 2.33 to 2.41 Å (bonded to another atom), 2 Cd at 2.56 to 2.66 Å (Cd–Cl–Cd 94 to 95°) and 1 K at 3.15 to 3.51 Å", "Cl4": "3 Cd (1 at 2.66, 1 at 2.67 and 1 at 2.68 Å)"}, "shortest_distances_of_other_pairs_Å": {"Cd–Cd": 3.83}, "lowest_mixture_of_other_formulas": [{"formula": "H2O", "space_group": "R-3", "share_of_atoms": 0.522, "formation_energy_eV_per_atom": -1.067, "structure_is_from": "the Materials Project"}, {"formula": "CdCl2", "space_group": "R-3m", "share_of_atoms": 0.261, "formation_energy_eV_per_atom": -1.429, "structure_is_from": "the Materials Project"}, {"formula": "KCdCl3", "space_group": "Pnma", "share_of_atoms": 0.217, "formation_energy_eV_per_atom": -1.818, "structure_is_from": "the Materials Project"}], "energy_above_that_mixture_meV_per_atom": -7}, "measured": ["Measured at an unlisted temperature: a = 6.674 Å, b = 16.122 Å, c = 7.037 Å and β = 91.81° (Ledésert, Acta Crystallographica B 38, 1569, 1982; COD 2107036). The relaxed volume is 3.7% smaller. In the measured cell, the relaxed fractional coordinates put every atom but H within 0.09 Å of its measured place, and every H within 0.33 Å. A measured place of H is often rough, above all where it was found with X-rays, which hardly see H and put it too near the atom that it is bonded to.", "Measured: volume 16.45 Å³/atom (diffraction)."], "structure": {"cell": {"a": 6.636, "b": 15.994, "c": 6.87, "beta": 91.26}, "sites": [["K", "2e", 0.041, 0.25, 0.6704], ["Cd", "2a", 0, 0, 0], ["Cd", "4f", 0.4955, 0.0956, 0.8305], ["O", "2e", 0.4751, 0.25, 0.3407], ["O", "2e", 0.8781, 0.25, 0.3074], ["O", "4f", 0.3164, 0.1248, 0.5472], ["H", "2e", 0.4188, 0.25, 0.2093], ["H", "2e", 0.623, 0.25, 0.3249], ["H", "4f", 0.0802, 0.7024, 0.7694], ["H", "4f", 0.2735, 0.0755, 0.4737], ["H", "4f", 0.3877, 0.1621, 0.4566], ["Cl", "2e", 0.6174, 0.25, 0.8481], ["Cl", "4f", 0.1778, 0.1415, 0.0333], ["Cl", "4f", 0.1751, 0.55, 0.3293], ["Cl", "4f", 0.3315, 0.5561, 0.8265]], "relaxed_in": "r²SCAN+rVV10", "before_relaxation": {"source": "a measured one from the Crystallography Open Database", "space_group": "P2_1/m", "cell": {"a": 6.674, "b": 16.122, "c": 7.037, "beta": 91.81}, "sites": [["K", "2e", 0.0353, 0.25, 0.6723], ["Cd", "2a", 0, 0, 0], ["Cd", "4f", 0.4957, 0.0968, 0.8368], ["O", "2e", 0.4686, 0.25, 0.3432], ["O", "2e", 0.8836, 0.25, 0.3102], ["O", "4f", 0.3188, 0.1224, 0.5543], ["H", "2e", 0.406, 0.25, 0.231], ["H", "2e", 0.595, 0.25, 0.348], ["H", "4f", 0.086, 0.701, 0.751], ["H", "4f", 0.252, 0.081, 0.508], ["H", "4f", 0.373, 0.154, 0.496], ["Cl", "2e", 0.615, 0.25, 0.8496], ["Cl", "4f", 0.1798, 0.14, 0.0262], ["Cl", "4f", 0.1825, 0.55, 0.3198], ["Cl", "4f", 0.3281, 0.5542, 0.8302]]}}, "notes_on_the_results": {"notes": ["DFT reaches this structure both by itself and after a learned potential has taken the relaxation's first steps. No distortion of lower symmetry was looked for, except any that an order of spins or orbitals brings, so the crystal may be unstable against one.", "Through its 6 Cl, Cd1 shares edges with 4 Cd. Through its 1 O and 5 Cl, Cd2 shares edges with 3 Cd, and a corner with 1 Cd (Cd–Cl–Cd 143°). That count leaves out K.", "The strongest bonds, judged by their lengths, form layers and separate H₂O groups, and the shortest contact between those is O–H at 1.70 Å. Between atoms other than H it is O–O at 2.68 Å.", "The formation energy is relative to bcc K, hcp Cd, O₂ molecules, H₂ molecules and Cl₂ molecules.", "The relaxed crystal is itself among the listed phases, one from the Materials Project, and the Materials Project or the COD lists a sample in its space group.", "No moments survive from a start with parallel spins.", "The band gap is indirect, from the zone-boundary point k = (0.5, 0, 0) to Γ. The least direct gap lies at Γ. Here k is in the reciprocal axes of the conventional cell."]}, "run_times": {"relaxation_and_ground_state": ["The learned potential PET-MAD, first guess at the structure, which DFT may not use (46 atoms): 17 s on 4 vCPUs (AMD EPYC).", "r²SCAN+rVV10 single point, 2 runs (46 atoms, 16 k-points, spin-polarised): 21 to 22 s each on 16 vCPUs (AMD EPYC).", "r²SCAN+rVV10 relaxation, 3 runs (46 atoms): from 24 s (60 k-points, 2 steps) to 35 s (16 k-points, 8 steps) on 16 vCPUs (AMD EPYC), summing to 84 s.", "r²SCAN+rVV10 single point with band energies, 2 runs (46 atoms, 16 k-points): 13 s (bands at 20 k-points) and 24 s (bands at 47 k-points) on 16 vCPUs (AMD EPYC).", "Together these used 45 vCPU-minutes."]}}